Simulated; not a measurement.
{"formula": "Ta2Fe3Ir", "space_group": "P6_3/mmc", "property": "altermagnetism and spin splitting", "method": {"name": "r²SCAN", "program": "dft", "known_error": "Its classing of a given order agreed with a second analysis for all 137 antiferromagnets in our tests, so it is as sure as the calculated order and structure."}, "notes": ["The values leave out spin–orbit coupling.", "The remaining notes are on the crystal's structure and ground state.", "r²SCAN puts the magnetic metals Cr, Fe and Co too low in energy beside many of their compounds, so one that has been made can seem unstable, most of all where that element is among its competing phases.", "r²SCAN can give a metal moments that are too large, or that the real one lacks, and can choose the wrong order."], "values": {"is_altermagnet": false, "largest_spin_moment_within_a_sphere_μB": 2.63, "best_other_order_less_best_altermagnet_meV_per_magnetic_atom": -181}, "structure": {"cell": {"a": 4.898, "c": 8.146}, "sites": [["Ta", "4f", "1/3", "2/3", 0.0579], ["Fe", "6h", 0.8265, 0.653, 0.25], ["Ir", "2a", 0, 0, 0]], "relaxed_in": "r²SCAN", "starting_structure": "a calculated one from the Alexandria database"}, "ground_state": {"method": "r²SCAN", "program": "dft", "energy_above_hull_meV_per_atom": 51, "magnetic_order": "antiferromagnetic"}, "notes_on_the_results": {"notes": ["In the calculated order, spins are parallel out to 4.24 Å, and opposed in all of the Fe–Fe pairs at 4.33 Å and in none at 4.90 Å. The real crystal's pattern can be another.", "It isn't an altermagnet, since an inversion takes one spin's atoms to the other's, which makes the two spins' bands the same at every k-point. Of the orders that were searched, the best altermagnet lies 181 meV per Fe higher. That compares the best order of each sort on the structure and k-points of the search's rougher runs, and so leaves out what each gains by relaxing."]}}